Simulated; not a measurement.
{"material": "amorphous Ge₁₇In₆Ga₅Te₇₂", "family": "selector and phase-change alloys", "design": {"base": "Te", "second": "Ga", "second_percent": 5, "third": "In", "third_percent": 6, "fourth": "Ge", "fourth_percent": 17}, "nominal_atomic_percent": {"Ga": 5.0, "Ge": 17.0, "In": 6.0, "Te": 72.0}, "method": "One cell of this glass, which learned potentials quenched from the melt and DFT then relaxed. One cell's values scatter about the glass's. The melts were cooled under a load, which was chosen to bring six trial glasses near their measured densities. So fast a quench leaves more disorder than a real glass has, and the composition may really crystallise or unmix. VASP then calculated the cells in r²SCAN+rVV10 at one k-point, without spin. A cell counts as relaxed if no force is over 0.15 eV/Å. A learned potential proposes how the ions follow a strain or a field, and directions in which it slides are pinned. That can leave one cell's modulus a fifth too high. The moduli are Voigt's averages, an upper bound. Neighbours are counted within 0.4 Å of the sum of their covalent radii but not across four-membered rings, and their means are over the atoms. The mean bond length averages each kind of bond's median. The formation energy is from the elements' crystals and molecules, whose runs had their own cutoff and k-meshes, with no correction. The electrons' responses are plain r²SCAN's. The spectrum is of independent electrons on a finer mesh, with the empty bands raised by HSE06's shift. Tauc's line is fitted where α is 100,000 to 400,000 per cm. The index is at 1550 nm, from that spectrum alone. The index leaves out the defects' absorption, below the Tauc gap or under 0.25 eV in r²SCAN. A nearly gapless cell's index can be a fifth from the others'.", "check_against_measurements": {"summary": "Against measurements on chalcogenide films and glasses, this method's mean error, and its root-mean-square error in a change, were: density 3% low and 4% (32 cases, and 1 with no value); Young's modulus 14% low and 20% (32 cases); index 7% high and 11% (18 cases); dielectric constant κ 4% high and 24% (8 cases, and 2 with no value); Tauc gap 22% low and 29% (27 cases). Over amorphous materials of all sorts, they were 1% high and 2% for 50 bond lengths, and 1% high and 13% for 53 coordination numbers. Between like materials the Tauc gap did no better than predicting no change. There were too few cases to judge dielectric constant κ. No formation energy or thermal conductivity was compared.", "properties": {"density": {"bar": "met", "least_change_taken_as_resolved": "10%"}, "Young's modulus": {"bar": "missed, with an error in a change of 20%, against a bar of 13% and 44% for predicting no change", "least_change_taken_as_resolved": "22%"}, "refractive index": {"bar": "missed, with an error in a change of 11%, against a bar of 3.5% and 22% for predicting no change", "least_change_taken_as_resolved": "13%"}, "mean bond length": {"bar": "missed, with an error in a change of 2.7% among films, against a bar of 2% and 22% for predicting no change", "least_change_taken_as_resolved": "4%"}, "mean coordination number": {"bar": "missed, with an error in a change of 13% (15% among films), against a bar of 10% and 69% for predicting no change", "least_change_taken_as_resolved": "17%"}}, "failed": {"Tauc gap, between like materials": "an error in a change of 29%, against a bar of 9% and 24% for predicting no change"}}, "atoms_in_the_cell": {"Ga": 5, "Ge": 17, "In": 7, "Te": 73}, "density_g_per_cm3": 5.434, "youngs_modulus_gpa": 19.85, "mean_coordination": 2.725, "mean_bond_length_angstrom": 2.724, "formation_energy_ev_per_atom": -0.053, "refractive_index": 3.94, "tauc_gap_ev": 0.792, "bulk_modulus_gpa": 15.62, "shear_modulus_gpa": 7.704, "hse06_gap_between_levels_at_gamma_ev": 0.842, "failures": ["It gave no response to a field. The electrons didn't reach self-consistency."], "structure_from_the_learned_potential": {"cubic_cell_side_angstrom": 15.117, "positions_angstrom": {"Ga": [[3.019, 12.459, 3.174], [5.733, 14.358, 0.644], [9.717, 8.177, 14.122], [14.927, 14.16, 10.197], [3.257, 8.559, 13.012]], "Ge": [[9.631, 5.923, 8.169], [5.881, 0.694, 12.377], [8.503, 4.228, 5.284], [10.988, 1.801, 4.445], [1.931, 1.156, 11.814], [1.573, 9.572, 1.211], [5.706, 14.415, 3.865], [14.376, 10.638, 8.728], [8.96, 8.975, 3.242], [10.414, 4.152, 12.37], [2.311, 4.368, 4.493], [12.212, 1.617, 0.346], [12.9, 3.379, 8.339], [7.423, 12.852, 10.736], [11.506, 0.121, 8.735], [12.74, 1.492, 11.91], [2.118, 7.885, 9.42]], "In": [[0.105, 9.51, 12.534], [8.842, 12.041, 14.917], [4.211, 3.824, 13.911], [12.595, 10.528, 0.463], [10.199, 5.152, 1.556], [2.277, 1.109, 2.904], [6.527, 10.721, 8.158]], "Te": [[1.847, 13.941, 1.409], [8.053, 14.847, 4.843], [12.373, 13.897, 10.801], [2.557, 10.039, 10.929], [11.402, 12.51, 14.125], [10.74, 2.444, 9.73], [1.36, 5.474, 10.363], [12.866, 4.099, 1.144], [10.083, 11.116, 4.247], [8.16, 0.111, 11.307], [8.881, 5.651, 14.253], [13.144, 0.85, 6.898], [13.65, 12.724, 4.515], [7.391, 3.893, 11.065], [5.863, 5.426, 4.851], [6.677, 2.534, 14.047], [0.157, 1.658, 9.966], [12.115, 8.128, 7.001], [5.529, 12.265, 2.305], [6.908, 11.309, 12.848], [5.28, 12.922, 9.358], [11.378, 4.789, 6.546], [9.316, 8.18, 6.933], [12.3, 10.908, 7.195], [9.428, 11.703, 9.471], [4.221, 1.566, 10.506], [2.639, 6.915, 4.66], [11.323, 0.119, 2.334], [7.291, 11.448, 5.443], [10.389, 6.695, 10.578], [4.456, 6.209, 0.272], [6.586, 8.349, 9.899], [1.988, 0.8, 5.739], [13.13, 4.46, 12.651], [6.448, 5.389, 2.026], [13.047, 3.452, 3.9], [1.376, 13.771, 12.265], [1.545, 3.66, 2.138], [14.136, 0.457, 14.244], [8.841, 9.378, 11.839], [1.757, 10.302, 3.677], [2.555, 4.228, 8.137], [3.854, 9.978, 0.008], [3.75, 13.613, 5.498], [1.134, 7.027, 13.331], [15.068, 7.164, 4.066], [9.522, 13.858, 7.731], [10.779, 7.151, 3.394], [10.383, 1.679, 13.663], [12.252, 8.024, 14.399], [5.507, 7.249, 12.623], [0.417, 8.591, 7.563], [1.783, 2.585, 13.984], [0.154, 11.214, 14.823], [7.72, 1.978, 6.597], [4.422, 3.083, 5.42], [0.42, 7.206, 1.291], [4.442, 7.413, 8.097], [8.938, 3.001, 2.888], [13.075, 6.039, 10.289], [14.069, 14.315, 2.313], [8.125, 9.407, 0.741], [8.259, 14.521, 0.799], [4.678, 13.784, 13.484], [5.097, 1.285, 2.242], [4.702, 4.766, 11.156], [13.119, 10.16, 10.943], [7.315, 4.694, 8.288], [0.51, 3.608, 6.297], [12.782, 10.298, 3.321], [4.121, 9.788, 6.768], [0.704, 12.718, 8.237], [6.604, 8.902, 4.47]]}}, "structure_relaxed_by_dft": {"cubic_cell_side_angstrom": 15.292, "positions_angstrom": {"Ga": [[3.058, 12.646, 3.06], [5.82, 14.492, 0.64], [9.825, 8.291, 14.262], [15.089, 14.338, 10.295], [3.218, 8.634, 13.07]], "Ge": [[9.741, 6.006, 8.411], [6.057, 0.631, 12.604], [8.745, 4.087, 5.334], [11.101, 1.808, 4.464], [2.028, 1.138, 11.898], [1.572, 9.735, 1.138], [5.82, 14.571, 3.9], [14.407, 10.791, 8.801], [8.986, 8.992, 3.191], [10.484, 4.309, 12.574], [2.521, 4.414, 4.594], [12.441, 1.61, 0.398], [13.177, 3.428, 8.562], [7.595, 12.938, 10.841], [11.626, 0.139, 8.835], [12.874, 1.516, 12.114], [2.072, 8.098, 9.46]], "In": [[0.036, 9.662, 12.626], [8.962, 12.205, 14.973], [4.35, 3.841, 14.152], [12.705, 10.707, 0.423], [10.126, 5.124, 1.662], [2.324, 1.133, 2.903], [6.427, 10.886, 8.189]], "Te": [[1.857, 14.172, 1.35], [8.19, 15.023, 4.867], [12.532, 14.046, 10.852], [2.52, 10.201, 11.007], [11.551, 12.768, 14.294], [10.968, 2.468, 9.912], [1.504, 5.701, 10.491], [12.904, 4.113, 1.294], [9.95, 11.124, 4.376], [8.377, 15.246, 11.669], [8.964, 5.77, 14.478], [13.289, 0.957, 7.037], [13.668, 12.708, 4.544], [7.518, 3.832, 11.234], [6.2, 5.422, 5.378], [6.811, 2.484, 14.257], [0.349, 1.604, 9.933], [12.154, 8.161, 7.047], [5.629, 12.424, 2.321], [7.017, 11.33, 12.919], [5.467, 13.185, 9.455], [11.57, 4.923, 6.885], [9.385, 8.244, 7.135], [12.345, 10.985, 7.213], [9.567, 11.791, 9.521], [4.41, 1.575, 10.706], [2.738, 6.997, 4.713], [11.504, 0.111, 2.376], [7.259, 11.326, 5.504], [10.648, 6.819, 10.779], [4.695, 6.355, 0.063], [6.446, 8.463, 9.715], [2.118, 0.821, 5.753], [13.184, 4.464, 12.911], [6.311, 6.074, 2.615], [13.166, 3.508, 3.978], [1.381, 13.949, 12.378], [1.721, 3.755, 2.212], [14.352, 0.427, 14.465], [8.916, 9.401, 11.938], [1.808, 10.466, 3.592], [2.672, 4.367, 8.263], [3.827, 10.103, 15.153], [3.756, 13.77, 5.452], [1.068, 7.156, 13.411], [0.069, 7.307, 4.061], [9.577, 14.045, 7.895], [10.81, 7.172, 3.43], [10.622, 1.798, 13.842], [12.366, 8.17, 14.577], [5.453, 7.267, 12.73], [0.317, 8.739, 7.664], [1.897, 2.58, 14.09], [0.111, 11.372, 14.924], [7.843, 1.854, 6.673], [4.646, 3.086, 5.51], [0.476, 7.344, 1.299], [4.276, 7.753, 7.901], [8.928, 2.879, 2.882], [13.279, 6.083, 10.54], [14.213, 14.41, 2.439], [8.238, 9.573, 0.689], [8.357, 14.646, 0.792], [4.756, 13.932, 13.652], [5.167, 1.253, 2.25], [4.834, 4.654, 11.328], [13.199, 10.241, 11.03], [7.478, 4.644, 8.499], [0.677, 3.718, 6.403], [12.761, 10.343, 3.272], [3.884, 10.284, 6.88], [0.582, 12.852, 8.301], [6.523, 8.772, 4.12]]}}, "run_times": ["melt and quench on a learned NEP in LAMMPS, and an anneal on PET-MAD-S 1.6, 6 runs (98 to 102 atoms): 748 to 1,162 s each on 4 vCPUs (AMD EPYC).", "r²SCAN+rVV10 relaxation in VASP, 6 runs (98 to 102 atoms): 801 to 3,807 s each on 16 vCPUs (AMD EPYC, Intel Xeon).", "r²SCAN response to a field in VASP, 2 runs (98 atoms): 4,882 to 5,656 s each on 16 vCPUs (AMD EPYC).", "r²SCAN+rVV10 force constants in VASP, 2 runs (98 atoms): 696 to 934 s each on 16 vCPUs (AMD EPYC).", "r²SCAN+rVV10 elastic constants in VASP, 6 runs (98 to 102 atoms): 880 to 1,530 s each on 16 vCPUs (AMD EPYC, Intel Xeon).", "HSE06 levels in VASP, 4 runs (98 to 102 atoms): 176 to 241 s each on 16 vCPUs (AMD EPYC).", "r²SCAN optical spectrum in VASP, 4 runs (98 to 102 atoms): 545 to 875 s each on 16 vCPUs (AMD EPYC).", "r²SCAN response to a field in VASP, with no result, 2 runs: 118 to 10,289 s each on 16 vCPUs (AMD EPYC)."]}